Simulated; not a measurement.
{"formula": "La2Si2O7", "space_group": "P-1", "property": "a calculation that gave no result", "of": {"calculation": "a search for hops in a learned potential", "settings": {"ion": "La", "by": "interstitial"}}, "method": {"name": "a search for hops in a learned potential, for the crystal as relaxed in r²SCAN", "program": "UPET 0.3.1, and the DFT code"}, "notes": ["The remaining notes are on the crystal's structure and ground state.", "The gap in r²SCAN is typically 20 to 30% too narrow, by our tests."], "structure": {"cell": {"a": 6.82, "b": 6.875, "c": 12.517, "alpha": 82.84, "beta": 88.3, "gamma": 88.88}, "sites": [["La", "2i", 0.0809, 0.3337, 0.1558], ["La", "2i", 0.2377, 0.7152, 0.3517], ["La", "2i", 0.3226, 0.2631, 0.8615], ["La", "2i", 0.3692, 0.8671, 0.6394], ["Si", "2i", 0.1625, 0.8141, 0.0885], ["Si", "2i", 0.1634, 0.1942, 0.4118], ["Si", "2i", 0.2268, 0.3956, 0.6068], ["Si", "2i", 0.4302, 0.7844, 0.8962], ["O", "2i", 0.0037, 0.3266, 0.9517], ["O", "2i", 0.0182, 0.8663, 0.6546], ["O", "2i", 0.0608, 0.9817, 0.1499], ["O", "2i", 0.0766, 0.4155, 0.7086], ["O", "2i", 0.0926, 0.2832, 0.5242], ["O", "2i", 0.2937, 0.6384, 0.8385], ["O", "2i", 0.2974, 0.3521, 0.3363], ["O", "2i", 0.2995, 0.9035, 0.9827], ["O", "2i", 0.3035, 0.5971, 0.5423], ["O", "2i", 0.3085, 0.67, 0.1655], ["O", "2i", 0.3072, 0.0053, 0.447], ["O", "2i", 0.3804, 0.3151, 0.045], ["O", "2i", 0.4026, 0.2505, 0.6531], ["O", "2i", 0.4886, 0.9621, 0.8039]], "relaxed_in": "r²SCAN", "starting_structure": "a measured one from the Crystallography Open Database"}, "ground_state": {"method": "r²SCAN", "program": "dft", "energy_above_hull_meV_per_atom": 0, "magnetic_order": "none"}, "notes_on_the_results": {"notes": ["No barrier is given for interstitial La, since the search in the learned potential failed to reach the saddle of a hop that may decide the barrier, and a second search, in PET-OMat, gave no sound path either. So DFT had no sound path to calculate. The search ran in the learned potential PET-MAD, in a supercell of 88 atoms that repeats every 9.6 Å, with the crystal's lattice held. The interstitial and its saddles were then relaxed again in a cell of 264 atoms (13.8 Å), whose energies are given. The potential has no notion of charge. The interstitial can rest in several forms. Form A is at (0.15, 0.06, 0.78), with 6 O at 2.28 to 2.65 Å, 2 more O at 2.68 to 2.93 Å and 3 Si at 2.96 to 3.08 Å. Form B, which is 0.33 eV higher, is at (0.51, 0.40, 0.50), with 6 O at 2.25 to 2.62 Å and 3 Si at 2.79 to 3.02 Å. Form C, which is as low, is a pair of La atoms 2.99 Å apart that share one La2 site. Form D, which is as low, is at (0.03, 0.88, 0.29), with 6 O at 2.30 to 2.63 Å and 3 Si at 2.92 to 3.04 Å. Form E, which is 0.49 eV higher, is at (0.51, 0.43, 0.27), with 5 O at 2.25 to 2.56 Å, 1 more O at 2.69 Å and 2 Si at 2.80 to 2.87 Å. Form F, which is 1.00 eV higher, is at (0.62, 0.51, 0.01), with 6 O at 2.30 to 2.69 Å, 2 more O at 2.74 Å and 3 Si at 2.82 to 3.03 Å (2 atoms of O have moved up to 1.1 Å). Energies are counted from the interstitial's lowest form. The interstitial's lowest hops are one from form A to form D, of 1.61 Å, with its saddle at 0.52 eV; one from form B to form B, of 1.39 Å, at 0.65 eV (0.26 in the smaller cell); one from form A to form F, in which 2 atoms move together, by 2.44 and 2.15 Å, at 0.75 eV in the smaller cell; one from form A to form E, in which 2 atoms move together, by 2.75 and 2.15 Å, at 0.85 eV; one from form A to form C, in which 3 atoms move, but not in step, by 3.81, 2.15 and 1.73 Å, at 0.86 eV. A saddle that is given only for the smaller cell couldn't be followed into the larger. Of 70 candidate hops, 33 were followed to a saddle. As the potential relaxes them, without DFT, the hops that it followed to a saddle cross the crystal along a at 0.86 eV, which is at best an upper limit. That figure doesn't count as a value. Halfway along, and roughly relaxed by the potential in the smaller cell, 2 hops whose saddles weren't reached lie at 0.62 eV and 1.49 eV. The search broke down there, so that is no result. One of their bands had its highest image at 3.79 eV when given up, which is no result either. The search was then repeated with PET-OMat as the potential. As the potential relaxes them, without DFT, the hops that it followed to a saddle cross the crystal along a at 0.84 eV, which is at best an upper limit. That figure doesn't count as a value. Halfway along, and roughly relaxed by the potential in the smaller cell, one hop whose saddle wasn't reached lies at 0.80 eV. The search broke down there, so that is no result. Its band had its highest image at 3.16 eV when given up, which is no result either. Every barrier, place, length and energy here, but the perfect crystal's, comes from structures that the learned potential relaxed and DFT didn't. Fixed settings of the search for hops, unless a run says otherwise: BFGS relaxes the defect's forms to 0.015 eV/Å or for 150 steps, whichever comes first. Each hop is first relaxed halfway along, in up to 5 of the roomiest ways past the atoms in between. Only hops that may bear on a barrier, and a few more, get a band, by one of those ways. Another way gets one only if its middle lies below that band's top, so a lower way can be missed. A band starts with 5 to 9 images between its ends, and has springs of 1 eV/Å² and the improved tangent. FIRE moves it to 0.3 eV/Å or for 25 steps, and then, with its top image climbing and looser limits for the others, to 0.04 eV/Å or for 80 steps. A band that passes a resting place is split there. A top image that hasn't settled is then moved on its own, by BFGS. A hop is given up if its ends relax to other places, if over 0.12 eV/Å is left on its top image, or if an atom jumps over 2.2 Å between images. In a larger cell BFGS relaxes each form and saddle to 0.01 eV/Å or for 110 steps, with a saddle kept from moving along its band. Any band still running 120 minutes into the search is stopped, and so is any relaxation at 180 minutes. Within one search, any second potential only recalculates the energies, with no atom moved, and its figures aren't given here."]}, "run_times": {"this_calculation": ["The learned potential PET-MAD, relaxations and nudged elastic bands for an interstitial's hops, then single points of the smaller cell in PET-OMat (89 atoms, at least 33 paths, minima and saddles relaxed again with 265 atoms): 2.1 h on 16 vCPUs (AMD EPYC).", "The learned potential PET-OMat, relaxations and nudged elastic bands for an interstitial's hops, then single points of the smaller cell in PET-MAD (89 atoms, at least 27 paths, minima and saddles relaxed again with 265 atoms): 81 min on 16 vCPUs (AMD EPYC).", "Together these used 56 vCPU-hours."]}}